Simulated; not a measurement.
{"material": "amorphous SiO₂/largely crystalline HfO₂ with an oxide layer of 50% Nd and 50% W", "family": "dipole layers between amorphous silica and largely crystalline hafnia", "design": {"dopant": "W", "codopant": "Nd", "share": 50}, "added_cations_1e14_per_cm2": {"Nd": 3.63, "W": 3.63}, "method": "Learned potentials made this structure. NEP89 quenched the two films, and PET-MAD relaxed them, and then, with every mass set to 25 u, melted the middle of the stack at 5000 K, held it at 3200 K for 4.5 ps, cooled it to 1400 K in 9 ps and then to 100 K, and relaxed it. r²SCAN in our DFT code at 500 eV (PAW, Γ point, dipole correction) then relaxed it for up to 12 steps, towards 0.12 eV/Å. Atoms tagged 0 stayed where the potentials put them, and those tagged 2 moved as one body. The undoped stacks' and crystalline oxides' values were calculated beforehand in our DFT code, with the same PAW files. A threshold shift is the vacuum step of a blank, which is the same stack with a layer of HfO₂, less this stack's. The learned potential is poor for open 4f shells, so it melted La in place of Nd, and only the DFT relaxation tells the two apart. There Nd is trivalent, with its 4f electrons held in the core, so their levels are left out of the gap.", "check_against_measurements": "This method missed its check: for six elements, differences between mean shifts were 0.32 V off, where 0.25 was allowed and predicting no change gives 0.44. That supports a large change's direction, and not its size. The other quantities are unchecked. No measured shift was compared for Nd. No measured shift was compared for W.", "limits": "There is no silicon channel, gate metal or fixed charge, and the layer was put at the interface by hand. The potentials have no explicit long-range electrostatics. PET-MAD's energies favour large dipoles more than r²SCAN's do, so it probably exaggerates differences between layers. The slab's free faces can set its gap. The melt's height is fixed by an assumed volume for each oxide, which the added thickness mostly repeats.", "note": "This is one small glass. Its step scatters from glass to glass by 0.6 to 1.2 V, depending on the layer, so only the mean of many is a prediction. A state's shares are as our DFT code divides it among the atoms, and another division would give other shares.", "caution": "Some of these results are doubtful; see the notes after them.", "zero_of_the_shifts": "The blank only adds HfO₂ to HfO₂, which should shift nothing, yet its vacuum step lies 0.26 ± 0.05 V from that of the stack with no layer, for an unknown cause. So the zero of these shifts is unsure by about that much, and those from the blank were mostly more negative than the measured ones.", "threshold_shift_of_all_cells_V": {"mean": -0.322, "standard_error": 0.081, "cells": 128, "mean_from_the_stack_with_no_layer": -0.058}, "r2SCAN": {"vacuum_step_hafnia_less_silica_eV": -2.552, "slab_gap_eV": 2.626, "highest_filled_state_shares": {"O": 0.96, "Si": 0.03, "Hf": 0.0, "W": 0.0, "Nd": 0.01}, "lowest_empty_state_shares": {"O": 0.38, "Si": 0.0, "Hf": 0.07, "W": 0.53, "Nd": 0.01}, "threshold_shift_V": 1.257, "largest_force_left_eV_per_angstrom": 0.077, "dopants": {"Nd": {"effective_coordination_number": 4.2, "oxygen_bond_angstrom": 2.287, "share_of_its_oxygens_on_Si": 0.41, "share_of_its_oxygens_on_Hf": 0.41}, "W": {"effective_coordination_number": 4.6, "oxygen_bond_angstrom": 1.844, "share_of_its_oxygens_on_Si": 0.21, "share_of_its_oxygens_on_Hf": 0.47}}, "Si_O_Si_bridges": 41, "oxygens_on_one_Si": 13, "O_O_bonds": 0}, "structure_from_the_learned_potentials": {"cell_angstrom": [10.5, 10.5, 30.0], "elements": "O O Si O O O O Si O O O Si O O O Si O Si Si O O O O O O O Si O Si Si O O O Si O O Si O Si O Si O O O O Si O O Si O Si O O O O Si O O Si O O Si Si O O Si Si O Si Si O O O O Hf O O O O O O O O O Hf Hf O Hf Hf O O Hf O Hf O O O Hf O Hf Hf O O O O O O Hf Hf O O O Hf Hf O O Hf O Hf O O Hf O O O Hf O O O O Hf Hf O Hf O O O Hf O O O O Hf Hf W O O O O W Nd O O O Nd O O O O W O O O O O Nd O Nd W O", "tags": "10001001100001100100101100100110101011111001100111110011100001001111001122121112221222121112211211212121222122111212121122221221111222112111212111111111111111111111111111", "positions_angstrom": [[6.384, 9.013, 9.862], [10.329, 9.98, 5.432], [3.38, 1.358, 6.135], [6.757, 5.049, 8.329], [0.584, 9.247, 10.009], [6.169, 8.656, 5.632], [4.841, 9.188, 7.814], [3.495, 9.216, 11.843], [2.209, 1.678, 14.818], [3.032, 5.545, 5.207], [8.821, 7.913, 5.508], [7.364, 7.682, 6.175], [7.902, 3.769, 6.36], [8.454, 7.57, 10.292], [3.62, 1.955, 10.594], [0.332, 0.782, 6.25], [10.494, 8.426, 7.54], [4.314, 2.042, 9.104], [10.331, 9.633, 8.629], [9.469, 2.91, 8.356], [9.28, 4.852, 10.132], [4.723, 3.605, 8.956], [5.625, 5.226, 10.821], [5.472, 0.89, 9.179], [10.488, 4.592, 6.652], [1.016, 7.548, 5.241], [8.808, 3.314, 9.809], [3.54, 8.05, 5.869], [9.413, 3.357, 6.795], [7.498, 6.934, 15.547], [0.749, 4.242, 11.744], [0.295, 0.471, 7.854], [9.47, 2.435, 11.023], [10.304, 8.426, 5.91], [4.639, 8.485, 12.678], [1.853, 0.997, 5.814], [0.728, 8.101, 11.164], [7.771, 6.414, 12.558], [1.708, 0.732, 13.599], [3.77, 2.798, 13.129], [10.455, 2.903, 12.222], [9.912, 2.078, 5.928], [6.963, 6.157, 5.871], [7.208, 3.199, 9.961], [1.128, 4.542, 9.147], [3.625, 4.202, 5.973], [1.872, 6.428, 7.372], [2.142, 8.368, 11.883], [7.765, 8.525, 9.199], [3.888, 9.571, 10.313], [6.054, 4.324, 9.592], [0.894, 1.658, 12.557], [3.558, 1.579, 7.742], [3.666, 2.724, 5.283], [5.531, 0.902, 12.334], [5.129, 9.81, 9.278], [3.063, 0.269, 12.582], [4.324, 0.111, 5.668], [2.386, 6.914, 5.888], [5.187, 4.408, 6.34], [7.48, 7.823, 7.774], [8.457, 7.724, 11.94], [4.714, 9.126, 6.213], [2.556, 3.998, 7.196], [10.057, 8.004, 12.274], [0.353, 5.121, 10.425], [4.139, 1.617, 12.104], [2.634, 4.671, 14.755], [6.7, 4.818, 6.717], [1.29, 4.928, 7.608], [0.815, 6.64, 10.5], [8.747, 9.796, 8.945], [6.435, 5.73, 24.729], [1.185, 8.484, 22.968], [3.151, 3.297, 19.042], [1.177, 5.756, 22.777], [8.724, 7.853, 15.025], [6.415, 3.338, 17.369], [9.947, 1.888, 20.975], [4.689, 8.486, 22.957], [4.687, 0.51, 22.772], [6.435, 0.48, 24.724], [8.363, 10.011, 19.04], [2.932, 5.731, 24.723], [9.938, 9.604, 23.266], [8.183, 1.767, 24.361], [4.839, 2.117, 19.115], [8.184, 7.016, 24.359], [1.079, 0.593, 20.583], [6.482, 2.052, 20.975], [4.356, 9.984, 19.026], [4.685, 1.768, 24.355], [4.684, 3.234, 22.966], [4.73, 0.761, 20.661], [6.42, 4.937, 21.023], [9.935, 8.168, 24.793], [4.972, 7.669, 19.941], [8.116, 0.712, 20.688], [6.433, 8.171, 24.781], [4.53, 5.894, 20.701], [4.685, 7.02, 24.35], [7.506, 2.543, 14.771], [6.433, 2.921, 24.79], [2.682, 1.819, 20.368], [1.181, 3.231, 22.966], [9.932, 5.726, 24.729], [8.191, 8.48, 22.968], [9.9, 8.42, 19.397], [9.93, 4.35, 23.259], [9.931, 2.919, 24.786], [8.044, 7.494, 19.625], [8.291, 4.524, 19.219], [8.379, 5.899, 20.696], [2.931, 4.352, 23.259], [9.907, 9.8, 21.06], [2.938, 8.17, 24.78], [10.321, 8.975, 15.367], [9.938, 0.478, 24.738], [9.889, 3.155, 19.399], [2.717, 7.135, 20.642], [2.932, 2.92, 24.786], [2.938, 9.603, 23.255], [8.19, 0.505, 22.781], [4.686, 5.756, 22.773], [8.146, 2.022, 19.041], [1.183, 1.767, 24.358], [2.939, 0.479, 24.723], [1.049, 9.885, 14.025], [1.234, 7.668, 15.728], [6.389, 9.998, 21.016], [6.493, 3.399, 19.421], [6.435, 4.352, 23.26], [8.181, 3.227, 22.966], [1.182, 7.018, 24.357], [10.011, 9.19, 17.428], [10.492, 4.955, 15.634], [8.182, 5.755, 22.777], [1.099, 5.798, 20.526], [4.659, 4.691, 19.092], [1.432, 9.35, 19.402], [1.18, 0.509, 22.777], [0.284, 1.36, 18.673], [6.441, 9.603, 23.255], [9.218, 0.652, 17.432], [3.432, 3.162, 15.092], [4.853, 1.281, 15.44], [9.296, 2.908, 16.766], [0.586, 6.775, 18.789], [9.997, 4.516, 21.076], [9.142, 3.931, 15.281], [5.595, 6.082, 12.865], [3.063, 9.888, 21.172], [9.69, 3.314, 13.631], [2.918, 4.594, 21.034], [6.318, 9.813, 13.808], [9.526, 0.344, 15.555], [7.868, 5.264, 15.286], [5.144, 3.771, 15.169], [3.083, 3.22, 16.97], [6.314, 2.158, 16.031], [7.713, 9.072, 12.407], [3.229, 7.806, 17.925], [7.105, 0.672, 16.789], [1.21, 4.168, 19.042], [7.2, 7.106, 17.099], [1.822, 6.032, 16.813], [10.07, 7.059, 21.039], [6.462, 8.726, 18.407], [3.18, 8.609, 19.482], [6.183, 7.391, 14.712]]}, "structure_after_r2SCAN": {"cell_angstrom": [10.5, 10.5, 30.0], "elements": "O O Si O O O O Si O O O Si O O O Si O Si Si O O O O O O O Si O Si Si O O O Si O O Si O Si O Si O O O O Si O O Si O Si O O O O Si O O Si O O Si Si O O Si Si O Si Si O O O O Hf O O O O O O O O O Hf Hf O Hf Hf O O Hf O Hf O O O Hf O Hf Hf O O O O O O Hf Hf O O O Hf Hf O O Hf O Hf O O Hf O O O Hf O O O O Hf Hf O Hf O O O Hf O O O O Hf Hf W O O O O W Nd O O O Nd O O O O W O O O O O Nd O Nd W O", "tags": "10001001100001100100101100100110101011111001100111110011100001001111001122121112221222121112211211212121222122111212121122221221111222112111212111111111111111111111111111", "positions_angstrom": [[6.388, 9.024, 9.859], [10.329, 9.98, 5.432], [3.38, 1.358, 6.135], [6.757, 5.049, 8.329], [0.575, 9.292, 10.025], [6.169, 8.656, 5.632], [4.841, 9.188, 7.814], [3.486, 9.235, 11.768], [2.251, 1.64, 14.758], [3.032, 5.545, 5.207], [8.821, 7.913, 5.508], [7.364, 7.682, 6.175], [7.902, 3.769, 6.36], [8.492, 7.624, 10.281], [3.593, 1.944, 10.536], [0.332, 0.782, 6.25], [10.494, 8.426, 7.54], [4.328, 2.045, 9.073], [10.331, 9.633, 8.629], [9.469, 2.91, 8.356], [9.268, 4.891, 10.095], [4.723, 3.605, 8.956], [5.622, 5.219, 10.805], [5.502, 0.91, 9.156], [10.488, 4.592, 6.652], [1.016, 7.548, 5.241], [8.806, 3.344, 9.795], [3.54, 8.05, 5.869], [9.413, 3.357, 6.795], [7.444, 6.99, 15.463], [0.756, 4.347, 11.717], [0.295, 0.471, 7.854], [9.478, 2.497, 11.028], [10.304, 8.426, 5.91], [4.66, 8.51, 12.581], [1.853, 0.997, 5.814], [0.736, 8.116, 11.139], [7.743, 6.507, 12.524], [1.721, 0.776, 13.492], [3.772, 2.791, 13.04], [10.497, 2.992, 12.174], [9.912, 2.078, 5.928], [6.963, 6.157, 5.871], [7.209, 3.2, 9.959], [1.131, 4.534, 9.141], [3.625, 4.202, 5.973], [1.872, 6.428, 7.372], [2.173, 8.342, 11.838], [7.773, 8.55, 9.182], [3.878, 9.601, 10.252], [6.058, 4.319, 9.582], [0.986, 1.781, 12.475], [3.558, 1.579, 7.742], [3.666, 2.724, 5.283], [5.542, 0.915, 12.227], [5.149, 9.832, 9.253], [3.084, 0.273, 12.514], [4.324, 0.111, 5.668], [2.386, 6.914, 5.888], [5.187, 4.408, 6.34], [7.48, 7.823, 7.774], [8.486, 7.792, 11.923], [4.714, 9.126, 6.213], [2.556, 3.998, 7.196], [10.097, 7.972, 12.285], [0.341, 5.173, 10.375], [4.145, 1.606, 12.017], [2.609, 4.65, 14.696], [6.7, 4.818, 6.717], [1.29, 4.928, 7.608], [0.798, 6.692, 10.406], [8.742, 9.823, 8.915], [6.578, 5.815, 24.482], [1.328, 8.569, 22.721], [3.276, 3.352, 18.857], [1.32, 5.841, 22.53], [8.722, 7.847, 14.989], [6.512, 3.4, 17.178], [10.087, 1.982, 20.728], [4.832, 8.571, 22.709], [4.831, 0.596, 22.524], [6.578, 0.565, 24.477], [8.501, 10.096, 18.829], [3.076, 5.816, 24.475], [10.081, 9.689, 23.018], [8.326, 1.852, 24.114], [4.97, 2.182, 18.916], [8.327, 7.101, 24.111], [1.191, 0.684, 20.32], [6.614, 2.122, 20.765], [4.492, 10.038, 18.75], [4.828, 1.854, 24.108], [4.827, 3.32, 22.719], [4.857, 0.812, 20.418], [6.559, 5.018, 20.787], [10.078, 8.254, 24.546], [5.092, 7.749, 19.698], [8.259, 0.811, 20.457], [6.576, 8.256, 24.533], [4.662, 5.972, 20.452], [4.828, 7.106, 24.103], [7.589, 2.611, 14.65], [6.576, 3.006, 24.542], [2.828, 1.874, 20.184], [1.324, 3.317, 22.718], [10.075, 5.812, 24.482], [8.334, 8.566, 22.721], [10.034, 8.494, 19.161], [10.073, 4.436, 23.011], [10.075, 3.004, 24.539], [8.184, 7.594, 19.425], [8.421, 4.614, 18.969], [8.516, 5.976, 20.447], [3.074, 4.437, 23.011], [10.053, 9.881, 20.828], [3.081, 8.255, 24.532], [10.331, 8.987, 15.144], [10.081, 0.563, 24.49], [10.016, 3.244, 19.122], [2.849, 7.197, 20.383], [3.075, 3.005, 24.538], [3.081, 9.688, 23.007], [8.334, 0.59, 22.533], [4.829, 5.841, 22.526], [8.262, 2.105, 18.834], [1.326, 1.852, 24.11], [3.082, 0.564, 24.475], [1.0, 9.934, 13.793], [1.325, 7.772, 15.444], [6.533, 10.06, 20.761], [6.623, 3.471, 19.206], [6.578, 4.437, 23.013], [8.324, 3.312, 22.718], [1.325, 7.103, 24.11], [10.127, 9.26, 17.21], [10.432, 5.154, 15.611], [8.325, 5.84, 22.529], [1.23, 5.867, 20.277], [4.773, 4.758, 18.871], [1.573, 9.428, 19.162], [1.323, 0.594, 22.529], [0.417, 1.422, 18.448], [6.584, 9.689, 23.008], [9.322, 0.721, 17.201], [3.465, 3.146, 14.959], [4.945, 1.278, 15.233], [9.415, 2.981, 16.656], [0.693, 6.831, 18.542], [10.126, 4.593, 20.823], [9.156, 4.054, 15.205], [5.584, 6.223, 12.753], [3.23, 9.927, 20.924], [9.772, 3.422, 13.604], [3.052, 4.669, 20.808], [6.282, 9.838, 13.678], [9.548, 0.389, 15.337], [7.81, 5.322, 15.197], [5.171, 3.781, 15.042], [3.177, 3.153, 16.839], [6.372, 2.193, 15.862], [7.828, 9.174, 12.392], [3.276, 7.828, 17.681], [7.16, 0.705, 16.643], [1.342, 4.25, 18.796], [7.105, 7.158, 17.005], [1.866, 6.136, 16.575], [10.22, 7.133, 20.801], [6.612, 8.851, 18.298], [3.307, 8.669, 19.216], [6.158, 7.51, 14.624]]}, "notes_on_the_results": {"known_limit": "Where our DFT code holds a lanthanide's 4f shell in the core, it uses pslibrary's PAW files with an added f projector. That projector was set by agreement with VASP, so a repeat in VASP isn't wholly independent. "}, "run_times": ["melt and quench of 2 cells with the learned potential PET-MAD, 64 runs (170 atoms): 2,180 to 5,684 s each on 4 vCPUs (AMD EPYC, Intel Xeon).", "r²SCAN relaxation in our DFT code, 128 runs (170 atoms): 143 to 1,262 s each on 16 vCPUs (AMD EPYC, Intel Xeon).", "HSE06 single point in our DFT code, 4 runs (170 atoms): 430 to 771 s each on 16 vCPUs (AMD EPYC, Intel Xeon)."]}